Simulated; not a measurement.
{"formula": "SrH2", "space_group": "P6_3/mmc", "property": "Bader charges", "method": {"name": "r²SCAN, with Bader's analysis of the density", "program": "our DFT code", "known_error": "In our tests on over 100 crystals, our DFT code's and VASP's mean charges of an element differed by 0.01 e in the median, and by about 0.3 e at most, in perchlorates, where our DFT code's match a calculation with all the electrons."}, "notes": ["A Bader charge is not an oxidation state: in a salt it's usually smaller, and in an alloy it also counts how the atoms share the space.", "Our own script averages the atoms' charges, and gives any maximum of the density on a bond between two like atoms of a non-metal or metalloid to those atoms.", "The remaining notes are on the crystal's structure and ground state.", "A real form can lie above another if it is made at high pressure or temperature. DFT can also misrank two forms, as r²SCAN puts rutile above anatase, and hcp Co above bcc.", "The gap in r²SCAN is typically 20 to 30% too narrow, by our tests."], "values": {"mean_charges_e": {"Sr": 1.48, "H": -0.74}, "mean_basin_volumes_Å3": {"Sr": 18.5, "H": 11.6}}, "structure": {"cell": {"a": 4.107, "c": 5.698}, "sites": [["Sr", "2c", "1/3", "2/3", 0.25], ["H", "2a", 0, 0, 0], ["H", "2d", "1/3", "2/3", 0.75]], "relaxed_in": "r²SCAN", "starting_structure": "a calculated one from the Materials Project"}, "ground_state": {"method": "r²SCAN", "program": "our DFT code", "energy_above_hull_meV_per_atom": 45, "magnetic_order": "none"}, "notes_on_the_results": {"notes": ["The remaining notes are on the crystal's structure and ground state.", "The crystal's relaxation began in space group Cmcm with 6 atoms in the primitive cell, and ended within 0.03 Å of the higher symmetry of space group P6_3/mmc.", "The crystal lies 45 meV per atom above another structure of this formula, a measured one (COD 4030810) in space group Pnma."]}, "run_times": {"this_property": ["Our DFT code, r²SCAN single point with Bader charges (6 atoms, 480 k-points): 5 s on 4 vCPUs (AMD EPYC)."]}}